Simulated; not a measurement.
{"formula": "ScNiSb", "space_group": "F-43m", "property": "point defect", "of": {"defect": "Te on Sb's site"}, "method": {"name": "HSE06 supercell at one k-point, with the atoms held where r²SCAN left them after a search in PBEsol, and corrected for its size", "program": "VASP 6.6.1, with our DFT code for the band gap and the permittivities, our DFT code for the step to the valence-band top, and pydefect 0.10.1 for the correction", "known_error": "Twenty donors' levels were 0.13 eV from measured ones on average, but the eight deeper than 0.1 eV were 0.3 off and the worst 1.2. Any check of this hybrid's levels against measurement, here or in the notes, used r²SCAN's step from the supercell's highest filled level to the valence-band top. None was repeated with the hybrid's own step, which is used here. That step is calculated in our DFT code, and is taken to be the same in VASP."}, "notes": ["Charges from +1 to −1 were calculated, in a supercell of 48 atoms whose images lie 10.5 Å apart. There, at one mean-value k-point, away from Γ, VASP relaxed ten defect structures with PBEsol, and then, with r²SCAN, the best at each charge that the defect held. A relaxation stops, often at its first step in the second functional, once it is predicted to gain under 4 meV more in the first or 8 meV in the second, and that gain is counted. One that runs out of steps may have up to 50 meV left. The size correction (after Kumagai and Oba) uses a static permittivity of 21.", "Only the nearest neighbours are listed, so longer bonds may be left out.", "A shallow level's depth isn't the hybrid's own, since the model takes its mass and permittivity from the study in r²SCAN."], "caution": "Some of these results are doubtful; see the notes after them.", "values": {"host_band_gap_eV": 0.39, "stable_charges": null, "transition_levels": [{"charges": "+1/0", "above_valence_band_eV": 0.37, "below_conduction_band_eV": 0.03, "kind": "shallow donor"}]}, "structure": {"cell": {"a": 6.077}, "sites": [["Sc", "4a", 0, 0, 0], ["Ni", "4c", 0.25, 0.25, 0.25], ["Sb", "4b", 0.5, 0.5, 0.5]], "relaxed_in": "r²SCAN", "starting_structure": "a calculated one from the Materials Project"}, "ground_state": {"method": "r²SCAN", "program": "our DFT code", "energy_above_hull_meV_per_atom": 0, "magnetic_order": "none"}, "notes_on_the_results": {"notes": ["VASP then ran HSE06 on two of the defect's structures and on the perfect cell, with the atoms held. Those are the states that were stable in r²SCAN or might become so, and the hybrid hasn't tested any other charge. The valence-band top is the perfect cell's highest level, moved by HSE06's own step from its k-point to the true top, and the gap of 0.4 eV is HSE06's by our DFT code. These values leave out spin–orbit coupling, which narrows the ground state's gap by 0.03 eV. The step from the perfect cell's highest filled level to the valence-band top is 0.60 eV, by two HSE06 runs in our DFT code on r²SCAN's structures: the perfect supercell at its one k-point, and the crystal's own cell on a k-mesh. Having only one k-point shifts that level, usually downwards through the exact exchange, and counting the step from it cancels that error.", "The level (+1/0) is shallow: no deeper state of its electron was found, and a hydrogen-like model with a calculated band mass of 0.8 free-electron masses binds it by roughly 0.025 eV.", "Counting from the valence-band top, the study from r²SCAN's energies, in the same gap, has (+1/0) shallow, about 0.025 eV from the conduction-band bottom by a hydrogen-like model.", "At a charge of +1, it has 4 Ni at 2.62 Å and 6 Sc at 3.07 Å, where Sb had 4 Ni at 2.63 Å and 6 Sc at 3.04 Å.", "In HSE06 some of the charge is in a band at a charge of 0, so that state is left out.", "This method can miss carriers that trap themselves on low-spin Co in its oxides, so it may miss one on Ni here, and a shallow level may in truth be deep. At a charge of −1 the extra electrons spread widely from each of the search's usual starting structures that settled in PBEsol, whose conduction band lies too low. So four distorted starting structures were relaxed again at a k-point where that band lies 0.49 eV higher. None gave a settled structure with those electrons localised in the gap. A DX centre isn't ruled out.", "These further numbers aren't settled. A state at a charge of 0 isn't counted, since some of the charge is in a band. If it is counted, then by HSE06's own states, at +1 and 0, (+1/0) lies 0.19 eV below the conduction-band bottom. The energy of so spread an electron depends on the cell. At its one k-point, the perfect crystal's lowest empty level lies 0.08 eV above the conduction-band bottom, and the electron gains up to 0.15 eV by exchange with itself.", "This study doesn't settle the stable charges, so no value is given for them.", "The remaining notes are on the crystal's structure and ground state.", "Without spin–orbit coupling, a narrow gap in r²SCAN of a compound of Sb, Te, Hg or Tl can be too wide as well as too narrow."]}, "run_times": {"this_property": ["Our DFT code, r²SCAN single point (3 atoms, 6×6×6 k-mesh): 3 s on 4 vCPUs (Intel Xeon Platinum 8488C).", "Our DFT code, HSE06 single point with band energies (3 atoms, 7×7×7 k-mesh, bands at 2 k-points): 16 s on 16 vCPUs (AMD EPYC).", "Our DFT code, r²SCAN single point with band energies (3 atoms, 7×7×7 k-mesh, bands at 4 k-points): 9 s on 4 vCPUs (AMD EPYC).", "Our DFT code, r²SCAN DFPT Γ-point phonons, permittivity and Born charges with their ground state (3 atoms, 7×7×7 k-mesh, further k-points of its own for the field's response): 14 s on 4 vCPUs (AMD EPYC).", "pydefect, finite-size charge corrections, 10 runs: 1 to 3 s each on 4 vCPUs, summing to 19 s.", "Our DFT code, HSE06 single point of the perfect supercell for the step to the valence-band top (48 atoms, 1 k-point): 37 s on 16 vCPUs (Intel Xeon).", "Our DFT code, HSE06 single point with band edges for the step to the valence-band top (3 atoms, 392 k-points): 22 s on 16 vCPUs (Intel Xeon).", "Its runs, timed or not, include those on the perfect crystal, and the semilocal search for the defect's structures."]}}